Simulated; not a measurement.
{"step": "SiCl3* → SiCl2* + Cl*", "face": "CoSi(100)", "about": "Part of a network of reactions for the thermal atomic layer deposition of CoSi on itself. The slab was cut from the crystal at rev-vdW-DF2's lattice (a = 4.419 Å), and is 7.5 Å thick, with its lowest 50% of atoms held and Co and Si outermost. In rev-vdW-DF2 it had the lowest surface energy, by only 1 to 3%, of 29 endings of 6 low-index faces that aren't polar, each in its smallest cell, at chemical potentials midway between those of the film's equilibria with its two neighbouring solids. In rev-vdW-DF2's tests of this slab with Cl, CO and an adatom, a finer k-mesh than the energies' moved an energy of adsorption by up to 0.008 eV (0.5%), a wider cell (where the site was the same) by 0.005 eV (0.3%), and more held layers by 0.01 eV (0.7%), where the percentages are of those energies' mean size. The clean slab has no moment in rev-vdW-DF2, but r²SCAN+rVV10 has a magnetic state that is 20 meV an atom lower, which isn't used.", "method": "Plane-wave PAW DFT in our DFT code. rev-vdW-DF2 made the structures and vibrations, from starts that learned potentials proposed, and r²SCAN+rVV10, optB88-vdW and RPBE are single points on those structures. optB88-vdW is close kin to rev-vdW-DF2, so their agreement shows little, and RPBE has no dispersion, so it binds large fragments too weakly. A star marks what is adsorbed. Each fragment is alone in its cell on a clean face, where a film that grows is crowded and rough. Energies are electronic, with no zero-point energy unless they say so. The slab is Co48Si48, with its lowest 48 atoms held, in a cell of 1.17 nm² by 25 Å, with a dipole correction. Its k-mesh is 2×2 shifted for structures and 3×3 for energies, which are extrapolated from a Gaussian smearing of 0.2 eV. Each energy had a search for lower electronic states. rev-vdW-DF2's also tested for a magnet, and the other methods have spin only where it found one. Wavenumbers are with the slab held still, so by the reduced mass the stretch of a bond to one of its atoms is too low, by up to about half where that atom is much the lighter. Reactants and products are each at their lowest found, and apart, from runs that aren't among those timed here. Atoms count as bonded within 1.22 times the sum of their covalent radii plus 0.1 Å, and hollows of different stacking aren't told apart.", "search": "The learned potential PET-MAD began 18 scans and 40 guesses with the bonds half made, and refined the lowest, which it also tried at 24 other places. Another learned potential climbed from 32 copies of the lowest tops. DFT tried 4 of the lowest paths, and a lower one may exist. Moves between sites and conformers are taken to be faster than the step. One calculator jumped between all these structures, which is the likely cause of any warning on its trajectory's energy.", "known_errors": ["Against 15 barriers of small molecules on Ru, Rh, Ir and NiAl, derived from measurements (three are those of functionals that match molecular beams, one of them RPBE), the mean absolute error was 0.41 eV (46% of the mean size) in rev-vdW-DF2, 0.50 (55%) in r²SCAN+rVV10, 0.35 (39%) in optB88-vdW and 0.16 (18%) in RPBE. On average rev-vdW-DF2 put the 7 from the gas 0.56 eV (77%) too low, the 5 splittings on the surface 0.29 eV (31%) too low and the 3 recombinations 0.28 eV (22%) too high. In rev-vdW-DF2, 29 differences between them of over 0.2 eV (0.87 on average) were 58% off, and 86% had the right sign. So rev-vdW-DF2 missed our pass mark (0.2 eV and 25%, with differences under 50% off and 85% right in sign). RPBE met it. Trends between faces are barely tested. No measured case had a halogen, a precursor or a large ligand, or was on Mo or a silicide.", "A random 162 steps were searched again on PET-MAD alone, about three times as hard and from another seed. In rev-vdW-DF2 its top was over 0.1 eV lower (about 14% of a typical barrier) in 24, and that much higher in 11. Only 10 of the lower ones were converged saddles that lead to the products, and those were at most 0.5 eV lower.", "As a test of the program alone, VASP made r²SCAN+rVV10 single points on the same structures for 1099 steps of smaller fragments without spin. Its barriers differed from our DFT code's by a mean 0.004 eV (0.6% of their mean size), and by at most 0.03."], "outcome": "The top is a saddle that was converged on DFT's forces, with a negative curvature along its mode. DFT relaxations from its two sides gave the structures before and after it. Those could stop at 0.05 eV/Å, so either may be a shelf and no true minimum.", "top_above_the_reactants_eV": {"rev-vdW-DF2": 0.12, "r²SCAN+rVV10": 0.09, "optB88-vdW": 0.13, "RPBE": 0.1, "range": "0.04 eV, 36% of their mean size (0.04 eV without RPBE)"}, "reaction_energy_eV": {"rev-vdW-DF2": 0.05, "r²SCAN+rVV10": -0.08, "optB88-vdW": 0.19, "RPBE": 0.22, "range": "0.30 eV, 222% of their mean size (0.27 eV without RPBE)", "signs": "differ"}, "rates": {"about": "By transition-state theory, at kT/h over the highest in free energy of the top and the two sides, with no tunnelling, diffusion or count of equivalent paths. Where two fragments meet, a constant is per site, and is to be multiplied by both coverages. The adsorbate's atoms vibrate harmonically on a rigid slab, with imaginary modes and those under 50 cm⁻¹ raised to that, which understates the entropy of what is loosely bound.", "°C": [200, 300, 400], "forward": {"rev-vdW-DF2_zero_point_change_to_the_top_eV": -0.01, "rev-vdW-DF2_prefactor_over_the_top_at_300_°C_per_s": "6.9e+12", "log10_rate_constant_per_s": {"rev-vdW-DF2": [11.6, 11.9, 12.0], "r²SCAN+rVV10": [11.9, 12.1, 12.2], "optB88-vdW": [11.1, 11.5, 11.9], "RPBE": [10.8, 11.3, 11.6], "range": [1.1, 0.8, 0.6], "range_without_RPBE": [0.8, 0.6, 0.3]}}, "backward": {"rev-vdW-DF2_zero_point_change_to_the_top_eV": 0.0, "rev-vdW-DF2_prefactor_over_the_top_at_300_°C_per_s": "6.4e+12", "log10_rate_constant_per_s": {"rev-vdW-DF2": [12.0, 12.2, 12.3], "r²SCAN+rVV10": [10.9, 11.3, 11.5], "optB88-vdW": [13.0, 13.1, 13.1], "RPBE": [13.0, 13.1, 13.1], "range": [2.1, 1.8, 1.6], "range_without_RPBE": [2.1, 1.8, 1.6]}}}, "in_rev-vdW-DF2": {"apart": {"SiCl3*": "Cl to 1 Co; Si to 1 Co", "Cl*": "Cl to 1 Co and 1 Si", "SiCl2*": "Cl to 1 Co; Si to 2 Co and 1 Si"}, "along_the_path": {"before": {"eV_against_the_top_on_the_structures_mesh": -0.08, "parting_Cl1–Si2_Å": 2.22, "bonded": "Cl to 1 Si; Si to 1 Co"}, "top": {"eV_against_the_top_on_the_structures_mesh": 0.0, "parting_Cl1–Si2_Å": 2.69, "bonded": "Cl to 1 Si; Si to 1 Co"}, "after": {"eV_against_the_top_on_the_structures_mesh": -0.1, "parting_Cl1–Si2_Å": 3.37, "bonded": "Cl to 1 Co and 1 Si; Si to 1 Co"}}, "at_the_top": {"bonds_to_the_slab_Å": {"Cl1–Si(s)": [2.27], "Si2–Co(s)": [2.13]}, "own_bonds_Å": {"Cl1–Si2": 2.69, "Si2–Cl3": 2.07, "Si2–Cl4": 2.07}, "bader_charge_e": -0.39, "bader_charges_e": {"Cl1": -0.66, "Si2": 1.72, "Cl3": -0.72, "Cl4": -0.72}, "work_function_eV": {"clean": 4.79, "with_it": 5.12}, "d_band_centre_of_the_bonded_atoms_when_clean_eV": -1.05, "largest_move_of_a_slab_atom_Å": 0.09, "wavenumbers_cm-1": "86i 22 49 52 95 125 138 178 237 261 519 535", "structure_Å": "Cl1 0.00 0.00 2.22; Si2 2.38 -1.25 2.10; Cl3 3.37 0.14 3.28; Cl4 1.75 -2.71 3.43; Si(s) 0.44 -0.43 0.03; Co(s) 2.57 -1.43 -0.01"}}, "notes": ["In optB88-vdW, RPBE the top lies below the reactants or the products, so the barrier is only the rise to the higher of those."], "run_times": ["a search for a fragment's poses with the learned potential PET-MAD (100 atoms): 547 s on 16 vCPUs (AMD EPYC).", "a search for a step's saddles with the learned potential PET-MAD (100 atoms): 1,430 s on 16 vCPUs (AMD EPYC).", "rev-vdW-DF2 search for a saddle and its ends in our DFT code, with the learned potential PET-MAD choosing the steps, 2 runs (100 atoms): 406 to 897 s each on 16 vCPUs (AMD EPYC).", "rev-vdW-DF2 relaxation of a slab in our DFT code (96 atoms): 26 s on 16 vCPUs (AMD EPYC).", "rev-vdW-DF2 single point on a slab in our DFT code, with a search for lower electronic states, 3 runs (96 to 100 atoms): 18 to 634 s each on 16 vCPUs (AMD EPYC).", "r²SCAN+rVV10 single point on a slab in our DFT code, with a search for lower electronic states, 2 runs (96 to 100 atoms): 173 to 201 s each on 16 vCPUs (AMD EPYC).", "optB88-vdW single point on a slab in our DFT code, with a search for lower electronic states, 2 runs (96 to 100 atoms): 42 to 78 s each on 16 vCPUs (AMD EPYC).", "RPBE single point on a slab in our DFT code, with a search for lower electronic states, 2 runs (96 to 100 atoms): 36 to 63 s each on 16 vCPUs (AMD EPYC).", "searches for saddles and their ends with a learned potential, and not DFT (100 atoms): 33 s on one shared H100.", "rev-vdW-DF2 force constants of an adsorbate by finite differences in our DFT code (100 atoms): 542 s on 16 vCPUs (AMD EPYC)."]}